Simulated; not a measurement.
{"formula": "KMg4Mn6O15", "space_group": "Im-3m", "property": "optical response and colour of a metal", "method": {"name": "r²SCAN+U (U = 1.7 eV on Mn)", "program": "dft", "known_error": "In our tests on 21 metals, its reflectance near 633 nm missed the measured one by 4 percentage points in the median, but by 19 to 28 in copper, TiN and AuAl₂, and in an earlier test by 38 in VN."}, "notes": ["The spectrum is that of independent particles, without local fields or spin–orbit coupling. The free electrons' damping isn't calculated, but taken as 0.1 eV. The transitions between bands are smeared by 0.1 eV, and their lifetimes, which would smooth peaks and dips, are left out.", "A reflectance is a flat surface's at normal incidence, and the colour is that of its mirror reflection in daylight. They and ε are means over polarisations. The film is free-standing and has that mean ε, and the sunlight is AM1.5G. The sphere is far smaller than the wavelength, and a value for a range is a mean over photon energy.", "These are the figures of the magnetic order that is given, and can change much with that order. The plasma energy and colour can be far off if the moments are false.", "The lowest plasmon is taken as the first energy at which ε₁ rises through zero with an ε₂ under 2, or under 5 if that zero is sharp. The strongest peak of energy loss can lie far higher.", "The remaining notes are on the crystal's structure and ground state.", "r²SCAN+U can choose the wrong magnetic order, or give one to a crystal that really has none."], "caution": "The crystal's structure or ground state is in some doubt; see the notes after the results.", "structure": {"cell": {"a": 8.274}, "sites": [["K", "2a", 0, 0, 0], ["Mg", "8c", 0.25, 0.25, 0.25], ["Mn", "12d", 0.25, 0, 0.5], ["O", "6b", 0, 0.5, 0.5], ["O", "24h", 0, 0.2691, 0.2691]], "relaxed_in": "r²SCAN+U (U = 1.7 eV on Mn)", "starting_structure": "a calculated one from the Materials Cloud three-dimensional crystals database, as copied in the data set Massive Atomic Diversity"}, "values": {"unscreened_plasma_energy_of_free_electrons_eV": 2.42, "lowest_plasmon_eV": 1.35, "interband_onset_eV": null, "width_of_clear_window_above_plasmon_eV": 0.0, "reflectance_percent": {"450 nm": 16, "550 nm": 10, "633 nm": 7, "650 nm": 6}, "permittivity_at_633_nm": {"ε1": 2.7, "ε2": 0.76}, "interband_ε2": {"0.5 eV": 16, "0.75 eV": 4.0, "1 eV": 2.1, "1.25 eV": 1.4, "1.5 eV": 1.1, "2 eV": 0.68, "3 eV": 2.3, "5 eV": 6.9}, "colour_CIELAB": {"L*": 38, "a*": 0, "b*": -14, "C*": 14}, "sunlight_absorbed_by_an_opaque_piece_percent": 75, "daylight_through_a_10_nm_film_percent": 90, "absorption_of_a_small_sphere_in_water_um2_per_um3": {"400 to 700 nm": 5.3, "700 to 1350 nm": 20}, "mean_interband_ε2_from_800_to_2500_nm": 3.4}, "ground_state": {"method": "r²SCAN+U", "program": "dft", "energy_above_hull_meV_per_atom": 0, "magnetic_order": "ferromagnetic"}, "notes_on_the_results": {"notes": ["With the transitions between bands, the lowest plasmon lies at 1.35 eV, where the mean ε₁ rises through zero and ε₂, with the free electrons' part, is 1.5.", "Up to 8 eV, the mean ε₂ of the transitions between bands has local peaks of 24 at 0.4 eV, 2.3 at 3.0 eV, 7.1 at 5.0 eV and 3.6 at 6.4 eV. It is already over 1 at 0.3 eV, the lowest energy that is looked at, so no onset is given. But it falls under 1 higher up. Counting only energies below 5 eV, it stays there longest from 1.55 eV, and that stretch ends at 2.66 eV. It is over 1 at the plasmon, so no clear window, in which it would stay under 1, opens there.", "Between 0.5 and 5 eV, a small sphere of it in water absorbs with its most prominent peak at 1.06 eV, where its cross-section for each volume is 47 μm² per μm³ and ε is −3.0 + 2.3i. The sphere's plasmon needs ε₁ near −3.5 and a small ε₂.", "The remaining notes are on the crystal's structure and ground state.", "The crystal comes out as a metal with its U, which suits insulators: a U favours moments, and an order of charges or orbitals that would open a gap can be missed."]}, "run_times": {"this_property": ["r²SCAN+U single point with independent-particle optics (26 atoms, 6×6×6 k-mesh, 124 empty bands, k·p interpolation between the k-points, spin-polarised): 29 min on 16 vCPUs (AMD EPYC)."]}}